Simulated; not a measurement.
{"formula": "KCeSiS4", "space_group": "P2_1/m", "property": "Bader charges", "method": {"name": "r²SCAN+rVV10, with Bader's analysis of the density", "program": "our DFT code", "known_error": "In our tests on over 100 crystals, our DFT code's and VASP's mean charges of an element differed by 0.01 e in the median, and by about 0.3 e at most, in perchlorates, where our DFT code's match a calculation with all the electrons."}, "notes": ["A Bader charge is not an oxidation state: in a salt it's usually smaller, and in an alloy it also counts how the atoms share the space.", "Our own script averages the atoms' charges, and gives any maximum of the density on a bond between two like atoms of a non-metal or metalloid to those atoms.", "The remaining notes are on the crystal's structure and ground state.", "r²SCAN leaves the 4f electron of trivalent Ce at the Fermi level, which can make an insulator a metal. A partly filled 4f shell has several states in r²SCAN, and a calculation can end in one that is up to 0.1 eV per atom above the lowest.", "r²SCAN+rVV10 can choose the wrong magnetic order, or give one to a crystal that really has none."], "caution": "The crystal's structure or ground state is in some doubt; see the notes after the results.", "structure": {"cell": {"a": 6.53, "b": 6.539, "c": 8.581, "beta": 107.59}, "sites": [["K", "2e", 0.2251, 0.25, 0.4336], ["Ce", "2e", 0.2651, 0.25, 0.9468], ["Si", "2e", 0.7112, 0.25, 0.8116], ["S", "2e", 0.8952, 0.25, 0.064], ["S", "2e", 0.9071, 0.25, 0.6575], ["S", "4f", 0.501, 0.0029, 0.2288]], "relaxed_in": "r²SCAN+rVV10", "starting_structure": "a measured one from the Crystallography Open Database"}, "values": {"mean_charges_e": {"K": 0.85, "Ce": 1.92, "Si": 2.71, "S": -1.37}, "mean_basin_volumes_Å3": {"K": 21.3, "Ce": 20.1, "Si": 5.4, "S": 32.0}}, "ground_state": {"method": "r²SCAN+rVV10", "program": "our DFT code", "energy_above_hull_meV_per_atom": 0, "magnetic_order": "ferromagnetic", "kind_of_order_is_decided_in_this_method": false}, "notes_on_the_results": {"notes": ["The remaining notes are on the crystal's structure and ground state.", "The magnetic order is undecided, since the lowest states are too close to rank with confidence.", "Beside the open 4f shell of trivalent Ce, the gap in r²SCAN+rVV10 usually opens at the 4f levels, and one of this size was typically a third of HSE06's in our tests."]}, "run_times": {"this_property": ["Our DFT code, r²SCAN+rVV10 single point with Bader charges (14 atoms, 120 k-points, spin-polarised): 73 s on 16 vCPUs (AMD EPYC)."]}}